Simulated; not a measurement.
{"title": "Selective deposition: the packing of a layer of SiMe₃(NMe₂) [(dimethylamino)trimethylsilane] on hydroxylated rutile SnO₂(110), with 4.7 terminal OH and 4.7 bridging OH per nm²", "series": [{"series": "Selective deposition: a layer of SiMe₃(NMe₂) [(dimethylamino)trimethylsilane] on each surface", "what_changes": "the surface"}, {"series": "Selective deposition: a layer of each inhibitor on hydroxylated rutile SnO₂(110), with 4.7 terminal OH and 4.7 bridging OH per nm²", "what_changes": "the inhibitor"}], "layer": "a layer of SiC₃H₉ from SiMe₃(NMe₂), held by Si–O bonds, in place of some of the face's H", "equation": "SiMe₃(NMe₂) + H* → SiC₃H₉* + C₂H₇N", "notation": "A star marks what is bound to the surface.", "method": {"slab": "The slab was cut from the bulk crystal, with 4 trilayers, of which the lowest 2 are held. Water was split on it, at places that were sought with the learned potential PET-MAD and ranked in r²SCAN+rVV10. Its back has the same ending, which is held too. For this record DFT relaxed all but the 90 held atoms of the slab's 180 (Sn₄₈H₂₄O₁₀₈), in a periodic cell of 11.71 by 11.71 Å at 70° (1.29 nm²) that is 32.5 Å high.", "dft": "Plane-wave PAW DFT, with a cutoff of 540 eV (around which the plane waves fade out), the Γ point alone, Gaussian smearing of 0.01 eV and a dipole correction. Each gas is one molecule in a box, at the same cutoff. Structures were converged on r²SCAN+rVV10's own forces, nearly always to 0.04 eV/Å, and to 0.1 unless a doubt says otherwise, by our optimiser, in which a learned potential only chooses the next point. Each energy is then a single point with a search for lower electronic states, magnetic ones included. The values in HSE06-D3(BJ), optB88-vdW, rev-vdW-DF2 and ωB97M-V are such single points on r²SCAN+rVV10's structures, and not those methods' own minima or saddles.", "form": "Its form is the product of a first reaction on the clean face: exchange of its NMe₂ with the face's O–H.", "search": "Molecules were added one at a time, from 333 starts in all, which the potential PET-MAD (PET-MAD-S 1.6, learned from r²SCAN without spin), with D3(BJ) added, relaxed and ranked. In that search each took the lowest site that was left, and the earlier ones kept theirs, though DFT may have preferred other sites at each coverage. The best were also annealed from 450 K with a second learned potential. At each listed coverage DFT took a few steps from the best few of each search, and relaxed the lowest. A lower packing may exist."}, "known_errors": ["This method's transition states missed our check against measurements: r²SCAN+rVV10 put 18 of 19, mostly of small molecules on silicon and metals, lower against the gas than experiments do, and was off by 0.38 eV on average (76% of their mean size, or 3.7 decades in a rate at 250 °C), and rev-vdW-DF2 by 0.30 eV (59%). A second check judged r²SCAN+rVV10's mean errors by pass marks that we fixed beforehand. Its measurements are mostly of small molecules, and its desorptions mostly of weakly bound ones, near 200 K. The 55 free-energy barriers to desorption from metals were 22% off, mostly too high, which passes, but is no better than guessing one value for all (rev-vdW-DF2 was 30% off, mostly too low, and misses). Without Au and Ag r²SCAN+rVV10's error is 32%, which would miss. The 31 on bare oxides and graphite were 18% off, which passes (rev-vdW-DF2 was 29% off, and misses). The 20 prefactors of desorption were 1.5 decades off, mostly too high, which only just passes, but is no better than guessing one value for all. The 16 free-energy barriers to a first reaction on metals were 26% off, mostly too low, which misses (rev-vdW-DF2 was 26% off, mostly too low, and misses). The 14 free-energy barriers to a layer's decomposition on metals were 51% off, mostly too high, which misses, and is no better than guessing one value for all (rev-vdW-DF2 was 50% off, and misses). The worst was four times too high, in a perfect layer that left its fragments no free site, and 3 more layers gave no value. The 10 chances that a precursor reacts at a collision were 4.2 decades off, too high in 8, which misses, and is no better than guessing one value for all (rev-vdW-DF2 was 4.0 decades off, too high in 8, and misses). About half of those references are our estimates from the dose that saturates a face, whereas the calculation is for its best site. The 12 chances that H₂ or CH₄ reacts at a collision with a metal were 1.6 decades off, too high in 12, which passes (rev-vdW-DF2 was 1.0 decades off, too high in 10, and passes). The 43 full layers' densities were 27% off, which misses. On metals the outcome was right for 42 of 43 molecules that react on heating, and 18 of 27 that leave whole, which misses. Another 5 of its slowest cases hadn't ended. No rate was checked for a precursor of Mo, Ru or Hf, on a native oxide, or for any precursor on a layer.", "Of 30 random early layers that were searched again, twice as hard and from another seed, 28 (nine on conductors) were compared in r²SCAN+rVV10, as the other two had since been given another form. The full layer's count changed in 10 (36%), by one molecule in seven and by two in three, so its density is rough. At the same coverage the mean energy of adding moved by 0.05 eV on average (4% of its mean size), either way. The first molecule's moved by over 0.1 eV in five, and by 0.69 eV (32%) at most.", "Binding on this face changes with the number of layers. On the bare slab, split water is bound about 0.1 eV (6%) more weakly than with five or six.", "Every molecule takes one form, that of the first on the clean face, and counts only if it lies about as close to the face as that. Later reactions, such as further bonds to the face or cross-links, are left out, as are the barriers to adding each molecule. The cell holds a whole number of molecules, so the density comes in steps of 0.78 per nm². A real layer has disorder and gaps that so small a cell can't show.", "Energies are electronic ones, extrapolated to no smearing, with no zero-point, thermal or entropy terms and no spin–orbit coupling. They hold for this slab and coverage, and the slab's size wasn't varied for this case.", "These are calculated steps on ideal slabs, and no forecast of whether or where a film grows, even where the methods agree. A rule that we built on such steps called 22 of 50 published cases of selective deposition rightly (44%), where always saying “no selectivity” gets 25."], "coverages": {"about": "An energy of adding is the equation's, for each molecule that was added since the row before, and is negative where that is favourable. Heights are those of each molecule's top atom above the clean face's four highest heavy atoms. The hidden share and the widest opening (a circle's diameter) are of the molecules' van der Waals spheres, seen from straight above. The spacing is the mean distance to the nearest molecule's foot. Charges are Bader's, for each molecule's largest fragment. All but the energies are r²SCAN+rVV10's.", "in_order": [{"molecules": 0, "per_nm2": 0.0, "protons_on_the_face": {"O–H": 12}, "dipole_e_Å": -0.01, "levels_from_the_vacuum_eV": {"highest_filled": -7.49, "lowest_empty": -5.2}}, {"molecules": 1, "per_nm2": 0.8, "energy_of_adding_eV": {"r²SCAN+rVV10": -0.8, "rev-vdW-DF2": -0.69, "optB88-vdW": -0.83, "HSE06-D3(BJ)": -0.89, "ωB97M-V": -0.83}, "bonds_to_the_face": {"Si–O": {"for_each_molecule": 1.0, "mean_Å": 1.66}}, "heights_Å": [3.5], "spacing_Å": 11.7, "hidden_share": 0.25, "widest_opening_Å": 8.0, "charge_e": 0.86, "protons_on_the_face": {"O–H": 11}, "dipole_e_Å": 0.06, "levels_from_the_vacuum_eV": {"highest_filled": -6.86, "lowest_empty": -5.11}}, {"molecules": 2, "per_nm2": 1.6, "bonds_to_the_face": {"Si–O": {"for_each_molecule": 1.0, "mean_Å": 1.66}}, "heights_Å": [3.5, 3.5], "spacing_Å": 6.7, "hidden_share": 0.5, "widest_opening_Å": 4.6, "charge_e": 0.85, "protons_on_the_face": {"O–H": 10}, "dipole_e_Å": 0.14, "levels_from_the_vacuum_eV": {"highest_filled": -6.79, "lowest_empty": -4.99}}, {"molecules": 3, "per_nm2": 2.3, "is": "the full layer", "bonds_to_the_face": {"Si–O": {"for_each_molecule": 1.0, "mean_Å": 1.66}}, "heights_Å": [3.5, 3.5, 3.5], "spacing_Å": 6.4, "hidden_share": 0.76, "widest_opening_Å": 1.6, "charge_e": 0.85, "protons_on_the_face": {"O–H": 9}, "dipole_e_Å": 0.12, "levels_from_the_vacuum_eV": {"highest_filled": -6.74, "lowest_empty": -5.02}}, {"molecules": 4, "per_nm2": 3.1, "is": "one more than the full layer", "bonds_to_the_face": {"Si–O": {"for_each_molecule": 1.0, "mean_Å": 1.67}}, "heights_Å": [2.9, 3.7, 3.7, 3.9], "spacing_Å": 4.7, "hidden_share": 0.93, "widest_opening_Å": 1.1, "charge_e": 0.85, "protons_on_the_face": {"O–H": 8}, "dipole_e_Å": 0.2, "levels_from_the_vacuum_eV": {"highest_filled": -6.48, "lowest_empty": -4.9}}]}, "full_layer": {"criterion": "By our own criterion the layer is full once further molecules would each gain over 0.5 eV less than the first, on average. That is the least limit that we use.", "molecules": 3, "per_nm2": 2.3, "count_by_each_method_among_the_listed_coverages": {"r²SCAN+rVV10": 3, "rev-vdW-DF2": 3, "optB88-vdW": 3, "HSE06-D3(BJ)": 3, "ωB97M-V": 3}}, "values": [{"quantity": "the energy of adding the first molecule", "eV": {"r²SCAN+rVV10": -0.8, "rev-vdW-DF2": -0.69, "optB88-vdW": -0.83, "HSE06-D3(BJ)": -0.89, "ωB97M-V": -0.83}, "agreement": "The slab's 5 methods with dispersion agree on the sign, and span 0.20 eV, or 25% of r²SCAN+rVV10's value."}, {"quantity": "the mean energy of adding a molecule, up to the full layer", "eV": {"r²SCAN+rVV10": -0.86, "rev-vdW-DF2": -0.76, "optB88-vdW": -0.93, "HSE06-D3(BJ)": -0.95, "ωB97M-V": -0.9}, "agreement": "The slab's 5 methods with dispersion agree on the sign, and span 0.19 eV, or 22% of r²SCAN+rVV10's value."}], "structure": {"about": "The full layer as r²SCAN+rVV10 relaxed it, in Å, without the hydrogens on carbon. The vacuum lies along +z.", "cell_in_the_plane": [[11.71, 0.0], [4.02, 11.0]], "molecules": ["Si 8.26 10.05 22.04; C 9.76 10.68 22.96; C 6.73 10.80 22.82; C 8.28 8.20 22.14", "Si 3.02 6.38 22.04; C 4.53 7.00 22.96; C 1.50 7.13 22.82; C 3.03 4.52 22.13", "Si 9.48 2.72 22.04; C 10.99 3.34 22.96; C 7.96 3.46 22.82; C 9.50 0.86 22.14"], "atoms_of_the_face_that_they_are_bonded_to": "O 9.55 3.31 20.48; O 8.33 10.64 20.48; O 3.09 6.97 20.48"}, "notes_on_the_results": {"doubts": ["By r²SCAN+rVV10 this form wouldn't be taken up in 100 s at 100 Pa and then stay for a second, between 100 and 300 °C, so the layer may not form."]}, "run_times": ["search for a layer's packing with the learned potential PET-MAD and D3(BJ), 5 runs (193 to 245 atoms): 447 to 966 s each on 32 vCPUs (Intel Xeon).", "r²SCAN+rVV10 relaxation, with the learned potential PET-MAD choosing the steps, 3 runs (180 to 204 atoms): 29 to 163 s each on 16 vCPUs (AMD EPYC, Intel Xeon).", "r²SCAN+rVV10 single point, with a search for lower electronic states, 7 runs (180 to 228 atoms): 98 to 331 s each on 16 vCPUs (AMD EPYC, Intel Xeon).", "anneals by molecular dynamics, and relaxations with a learned potential, and not DFT, 4 runs (192 to 228 atoms): 143 to 168 s each on one shared H100.", "r²SCAN+rVV10 start of a relaxation, with the learned potential PET-MAD choosing the steps, 20 runs (192 to 228 atoms): 42 to 504 s each on 16 vCPUs (AMD EPYC, Intel Xeon).", "r²SCAN+rVV10 relaxation of a molecule in the DFT code, with the learned potential PET-MAD choosing the steps, 2 runs (10 to 22 atoms): 44 to 87 s each on 8 vCPUs (AMD EPYC, Intel Xeon).", "r²SCAN+rVV10 single point of a molecule in the DFT code, with a search for lower electronic states, 2 runs (10 to 22 atoms): 28 to 49 s each on 8 vCPUs (AMD EPYC, Intel Xeon).", "search for a layer's weakest molecule with the learned potential PET-MAD and D3(BJ) (219 atoms): 86 s on 16 vCPUs (AMD EPYC).", "rev-vdW-DF2 single point, with a search for lower electronic states, 6 runs (180 to 228 atoms): 68 to 126 s each on 16 vCPUs (AMD EPYC, Intel Xeon).", "optB88-vdW single point, with a search for lower electronic states, 6 runs (180 to 228 atoms): 92 to 224 s each on 16 vCPUs (AMD EPYC, Intel Xeon).", "HSE06-D3(BJ) single point, with a search for lower electronic states, 6 runs (180 to 228 atoms): 351 to 1,715 s each on 16 vCPUs (AMD EPYC, Intel Xeon).", "ωB97M-V single point, with a search for lower electronic states, 6 runs (180 to 228 atoms): 897 to 2,098 s each on 16 vCPUs (AMD EPYC).", "rev-vdW-DF2 single point of a molecule in the DFT code, with a search for lower electronic states, 2 runs (10 to 22 atoms): 26 to 42 s each on 8 vCPUs (AMD EPYC).", "optB88-vdW single point of a molecule in the DFT code, with a search for lower electronic states, 2 runs (10 to 22 atoms): 25 to 48 s each on 8 vCPUs (AMD EPYC).", "HSE06-D3(BJ) single point of a molecule in the DFT code, with a search for lower electronic states (22 atoms): 11 s on one H200.", "ωB97M-V single point of a molecule in the DFT code, with a search for lower electronic states (22 atoms): 22 s on one H200.", "HSE06-D3(BJ) single point of a molecule in the DFT code, with a search for lower electronic states (10 atoms): 64 s on 8 vCPUs (AMD EPYC).", "ωB97M-V single point of a molecule in the DFT code, with a search for lower electronic states (10 atoms): 117 s on 8 vCPUs (AMD EPYC)."]}